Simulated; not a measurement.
{"material": "amorphous Ni₅₀Ti₂₈B₂₂", "nominal_atomic_percent": {"B": 22.0, "Ni": 50.0, "Ti": 28.0}, "how_its_cells_were_made": "The learned potential PET-MAD-S 1.6 cooled 6 melts of about 100 atoms (starting temperature 2700 to 3000 K) at 75 to 83 K/ps, with its pressure corrected to DFT's, to 45% of their starting temperature, and then to 300 K in a few ps. VASP, in r²SCAN at one k-point, without spin, then relaxed each glass's atoms and volume at 0 K. So fast a quench leaves more disorder than a real glass has, and the composition may really crystallise or unmix.", "cell": "Number 2 of 5. One cell's values scatter about the glass's.", "atoms_in_the_cell": {"B": 22, "Ni": 50, "Ti": 28}, "structure": {"method": "A learned potential's quench, relaxed in r²SCAN by VASP.", "cubic_cell_side_angstrom": 10.336, "positions_angstrom": {"B": [[9.14, 8.6, 9.1], [2.76, 0.5, 4.35], [0.53, 7.58, 3.81], [1.23, 5.13, 8.4], [1.29, 3.79, 9.53], [6.98, 0.34, 2.14], [1.84, 6.73, 8.91], [4.22, 3.84, 0.8], [8.51, 1.17, 1.71], [7.19, 2.8, 9.19], [7.04, 5.19, 2.59], [8.02, 8.5, 5.23], [10.01, 1.16, 2.57], [2.87, 8.03, 9.5], [3.77, 3.25, 3.94], [5.41, 9.62, 0.22], [1.03, 1.82, 6.8], [0.66, 4.89, 6.78], [9.67, 1.61, 6.55], [6.66, 2.67, 4.44], [3.08, 0.67, 2.65], [5.64, 0.24, 7.83]], "Ni": [[4.85, 7.98, 5.28], [5.42, 3.61, 9.5], [1.67, 1.2, 1.27], [8.52, 8.58, 7.24], [0.75, 1.78, 9.33], [2.74, 2.15, 5.63], [10.08, 8.62, 5.28], [2.13, 8.65, 7.7], [0.24, 7.63, 1.86], [9.03, 5.28, 1.86], [5.01, 0.6, 1.69], [7.66, 9.93, 0.4], [4.55, 1.39, 4.04], [2.58, 0.98, 7.77], [0.41, 3.38, 5.55], [4.73, 7.59, 0.05], [5.07, 3.33, 5.43], [5.41, 5.34, 0.97], [2.4, 7.4, 2.95], [4.86, 5.7, 4.94], [6.78, 7.39, 3.97], [4.47, 4.79, 7.2], [7.16, 6.88, 1.65], [2.1, 3.44, 7.61], [8.56, 1.76, 10.05], [2.4, 6.16, 7.04], [7.07, 4.76, 4.68], [3.77, 2.52, 2.09], [0.68, 6.11, 5.18], [2.11, 3.95, 1.01], [3.9, 9.34, 3.48], [5.87, 5.96, 8.82], [6.22, 1.28, 5.95], [8.4, 0.05, 5.68], [5.87, 1.07, 9.66], [2.4, 6.66, 0.71], [8.84, 7.56, 0.32], [1.99, 10.09, 9.66], [8.98, 5.04, 6.18], [7.85, 1.28, 3.66], [4.24, 9.66, 8.9], [6.34, 9.21, 6.7], [1.53, 10.24, 5.8], [6.01, 8.84, 1.92], [5.6, 3.88, 3.08], [0.68, 8.16, 9.76], [3.37, 4.88, 2.78], [8.32, 6.28, 8.44], [8.23, 2.69, 5.79], [10.15, 1.17, 4.59]], "Ti": [[10.12, 3.02, 0.96], [6.85, 6.73, 6.42], [7.64, 4.91, 10.24], [0.95, 5.32, 2.77], [7.8, 0.93, 7.87], [10.12, 10.16, 0.56], [6.22, 9.78, 4.22], [2.7, 4.67, 5.27], [0.17, 5.72, 10.26], [8.96, 3.46, 3.54], [2.42, 7.94, 5.26], [8.84, 6.45, 4.07], [3.14, 9.1, 1.17], [4.65, 2.34, 7.6], [4.02, 10.17, 6.19], [4.75, 6.88, 2.74], [1.15, 9.78, 3.23], [3.24, 2.04, 9.95], [3.42, 5.16, 9.42], [8.67, 9.14, 2.85], [6.78, 8.26, 9.15], [6.58, 2.58, 1.31], [4.35, 7.43, 7.63], [6.94, 4.12, 7.36], [0.01, 7.03, 7.47], [0.09, 10.19, 7.84], [9.68, 3.51, 8.23], [1.57, 2.42, 3.38]]}}, "density": {"method": "The volume that VASP's r²SCAN gave after the learned potential's quench.", "known_error": "Against 31 measured amorphous metals it was 3% high on average, and its root-mean-square error in a change was 9%.", "g_per_cm3": 6.79}, "resistivity": {"method": "Calculated by the Kubo–Greenwood formula, in r²SCAN without spin, by our plane-wave PAW DFT code, at 500 eV on a shifted 3×3×3 mesh. The formula's delta function is broadened to a half-width of 0.1 eV at 1/e of its height. The conductivity is averaged over the axes. The structure is VASP's relaxed one, with no thermal motion, so the temperature enters only by the Fermi function. Spin–orbit coupling, localisation beyond the cell, and a real sample's impurities, voids and surfaces are left out.", "known_error": "It narrowly missed our bar on 93 measured amorphous metals with under 40% of Mn, Fe and Co. It was about 10% low on average, and the root-mean-square error of the logarithm was 26% (32% among films), against 53% for one constant. By a split made afterwards, the 71 that are based on transition metals give 21% against 28%, with 83% of clearly different pairs in the right order, where our bar is 85%. All ten that measure over 300 µΩ cm came out at 0.4 to 0.7 of that. Only one of the 93 held nitrogen, and none was a boride or phosphide of an early transition metal.", "at_300_k_microohm_cm": 217.0, "at_other_broadenings_microohm_cm": {"0.05 eV": 225.0, "0.2 eV": 205.0, "0.4 eV": 191.0}, "notes_on_the_results": {"cautions": ["The ten checked alloys that were calculated at over 200 µΩ cm came out at 0.5 to 1.4 of their measured values, and mostly too low."]}}, "density_of_states": {"method": "Our sums over the same levels, in r²SCAN without spin, by our plane-wave PAW DFT code, each broadened by exp(−x²/s²) with s = 0.15 eV, and counting both spins.", "known_error": "It wasn't checked against measurements. A measured Sommerfeld coefficient is larger than the bare one, by the electrons' coupling to vibrations and spins.", "at_the_fermi_level_per_ev_and_atom": 0.63}, "run_times": ["r²SCAN ground state and Kubo–Greenwood sums in our DFT code (100 atoms): 174 s on 16 vCPUs (AMD EPYC)."]}